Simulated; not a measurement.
{"formula": "Y2WO6", "space_group": "P2_12_12_1", "property": "elastic stiffness", "method": {"name": "r²SCAN, from the stresses under small strains with the atoms relaxed, at 0 K", "program": "dft", "known_error": "In our tests of r²SCAN on semiconductors and insulators without moments, the bulk modulus was typically 6% from the measured one (167 crystals), and the shear modulus 4%, mostly too high (57)."}, "notes": ["The values leave out spin–orbit coupling.", "The remaining notes are on the crystal's structure and ground state.", "A real form can lie above another if it is made at high pressure or temperature. DFT can also misrank two forms, as r²SCAN puts rutile above anatase, and hcp Co above bcc.", "In a wide-gap oxide of Ti, V, Nb, Ta, Mo or W, the gap in r²SCAN is typically 0 to 15% below the measured edge of absorption, by our tests."], "caution": "Some of these results are doubtful; see the notes after them.", "structure": {"cell": {"a": 5.231, "b": 8.58, "c": 20.807}, "sites": [["Y", "4a", 0.0083, 0.2478, 0.3006], ["Y", "4a", 0.0397, 0.7447, 0.932], ["Y", "4a", 0.0426, 0.0859, 0.0652], ["Y", "4a", 0.0886, 0.1041, 0.8347], ["W", "4a", 0.0142, 0.4773, 0.811], ["W", "4a", 0.0674, 0.4812, 0.0569], ["O", "4a", 0.1228, 0.8266, 0.6331], ["O", "4a", 0.1025, 0.8171, 0.4014], ["O", "4a", 0.179, 0.6218, 0.753], ["O", "4a", 0.1786, 0.1092, 0.3804], ["O", "4a", 0.1851, 0.0456, 0.502], ["O", "4a", 0.2074, 0.4517, 0.6212], ["O", "4a", 0.2139, 0.3793, 0.5025], ["O", "4a", 0.2081, 0.1263, 0.6407], ["O", "4a", 0.2262, 0.3181, 0.7784], ["O", "4a", 0.2407, 0.3249, 0.016], ["O", "4a", 0.2279, 0.4455, 0.3711], ["O", "4a", 0.2456, 0.0283, 0.2503]], "relaxed_in": "r²SCAN", "starting_structure": "a measured one from the Crystallography Open Database"}, "values": {"bulk_modulus_GPa": null, "shear_modulus_GPa": null, "young_modulus_GPa": null, "poisson_ratio": null, "elastically_stable": null, "elastic_constants_GPa": null, "density_g_per_cm3": 6.51}, "measured": ["Measured on Y2WO6 (P21/m): density 6630 kg/m³."], "ground_state": {"method": "r²SCAN", "program": "dft", "energy_above_hull_meV_per_atom": 25, "magnetic_order": "none"}, "notes_on_the_results": {"notes": ["A strain of about 1% moves atoms by up to 0.21 Å, too far for the stresses to be taken as linear in it, so there are no reliable elastic constants. The crystal is very soft along that motion, or unstable. Atoms of the site O7, counting that element's sites in the structure's order, move furthest, one of them roughly along [2−10], under the strain ε₂ = +1%, ε₅ = −1.5% (x along a and y in the plane of a and b).", "A linear fit to the stresses all the same gives, in GPa, C₁₁ = 245, C₁₂ = 66.1, C₁₃ = 97.3, C₂₂ = 117, C₂₃ = 69.1, C₃₃ = 227, C₄₄ = 44.1, C₅₅ = 54.5, C₆₆ = 19.1 (atoms relaxed under strains of about 1%, x along a and y in the plane of a and b). Hill's mean of those gives a bulk modulus of 109 GPa and a shear modulus of 42.7 GPa. These numbers may be far off, and don't count as results.", "The remaining notes are on the crystal's structure and ground state.", "The crystal lies 25 meV per atom above another structure of this formula, one from the Materials Project in space group P2/c."]}, "run_times": {"this_property": ["r²SCAN relaxation in a fixed cell for the elastic constants, 5 runs (72 atoms, 24 k-points): from 1.9 min (8 steps) to 7.4 min (9 steps) on 16 vCPUs, summing to 21 min.", "r²SCAN relaxation in a fixed cell for the elastic constants (72 atoms, 24 k-points, 7 steps): 7 s on one H100 GPU.", "Together these used 5.6 vCPU-hours and 7 s of an H100."]}}